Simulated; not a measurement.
{"formula": "Gd2Ni12P7", "space_group": "P-6", "property": "magnetic moments under pressure", "method": {"name": "r²SCAN, from cells of slightly less and more volume with the shape and atoms relaxed, at 0 K", "program": "dft", "known_error": "In our tests of r²SCAN on three strongly magnetic metals, the net moment's fall with pressure was within 12% of the measured one in two of them, but three times too small in YFe₂, and in 29 crystals whose d ln m/d ln V was 1 or more, another meta-GGA found no magnetic order in half, and typically differed by a factor of two in the rest."}, "notes": ["The remaining notes are on the crystal's structure and ground state.", "r²SCAN can choose the wrong magnetic order in a metal."], "structure": {"cell": {"a": 8.992, "c": 3.686}, "sites": [["Gd", "1a", 0, 0, 0], ["Gd", "1d", "1/3", "2/3", 0.5], ["Ni", "3j", 0.099, 0.394, 0], ["Ni", "3j", 0.3935, 0.2108, 0], ["Ni", "3k", 0.0469, 0.7626, 0.5], ["Ni", "3k", 0.5476, 0.1211, 0.5], ["P", "1e", "2/3", "1/3", 0], ["P", "3j", 0.0727, 0.6298, 0], ["P", "3k", 0.2647, 0.0381, 0.5]], "relaxed_in": "r²SCAN", "starting_structure": "a calculated one from the Open Quantum Materials Database"}, "values": {"log_moment_slope_with_log_volume": 0.02, "hydrostatic_bulk_modulus_GPa": 182}, "ground_state": {"method": "r²SCAN", "program": "dft", "energy_above_hull_meV_per_atom": 0, "magnetic_order": "ferrimagnetic", "kind_of_order_is_decided_in_this_method": false}, "notes_on_the_results": {"notes": ["With 2% less and more volume (steps of 0.02 in ln V), and the shape and atoms relaxed, in the same magnetic order, the pressure changes by +3.82 and −3.46 GPa, which is a bulk modulus of 182 GPa. Each 1% of volume changes a by 0.31% and c by 0.39%.", "The integral of the spin density's size, which is 0.71 μB per atom, changes by −0.04% when squeezed and by +0.03% when stretched, so d ln m/d ln V is 0.02. The net moment changes by +0.001 and 0.000 μB per formula unit.", "The remaining notes are on the crystal's structure and ground state.", "Its opposed Gd moments are equal, as in an antiferromagnet, and it counts as ferrimagnetic only because no symmetry relates their sites."]}, "run_times": {"this_property": ["r²SCAN relaxation in a fixed cell, 5 runs (21 atoms, 504 k-points, spin-polarised): from 78 s (3 steps) to 2.4 min (5 steps) on 16 vCPUs (AMD EPYC), summing to 8.6 min."]}}